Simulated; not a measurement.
{"formula": "Ti6WRu5", "space_group": "Immm", "property": "orbital make-up of the electronic states", "method": {"name": "r²SCAN, with Löwdin's projections of the states", "program": "our DFT code", "known_error": "In our tests on 61 crystals, our DFT code and VASP agreed within 0.05 eV on a centre and 1 point on a share nine times in ten, but another choice of orbitals often changes a share by 10 to 60% of itself, and typically moves a centre by 0.1 eV, or by 0.3 for an early metal's d and 0.7 for a metal's p."}, "notes": ["Our DFT code projects the states on free atoms' orbitals, made orthogonal by Löwdin's method, and our own script averages over energy, so counts and shares are approximate.", "A shell's centre is the mean energy of the middle 80% of its filled states, over all its element's atoms, and its marks are the means around their 10% and 90% points. Its count includes its share of the bonds, so a formally empty shell has one too.", "Energies are from the Fermi level, and states are counted down to −12 eV, or −17 for Ti 3d and W 5d. A shell may have gaps between its marks, so its centre is a mean and needn't be a level. Weight in a distant band can pull a mark far out, and the centre too.", "Densities of states are of both spins, and are converged to about 5%, except beside narrow peaks and in dips. Those at the Fermi level are averaged over about 0.1 eV, so beside a steep edge they take in its tail.", "The rest of the states lies in shells that aren't named, such as most elements' outer s, or in no orbital, as between the atoms. Most metals' empty p shells aren't projected on, so their neighbours' counts and shares take in part of that weight.", "These states are calculated without spin–orbit coupling, which would split W 5d."], "structure": {"cell": {"a": 4.359, "b": 6.159, "c": 13.073}, "sites": [["Ti", "4g", 0, 0.2514, 0], ["Ti", "8l", 0, 0.2498, 0.3329], ["W", "2b", 0, 0.5, 0.5], ["Ru", "2c", 0.5, 0.5, 0], ["Ru", "4i", 0, 0, 0.1681], ["Ru", "4j", 0.5, 0, 0.3331]], "relaxed_in": "r²SCAN", "starting_structure": "a calculated one from the Alexandria database"}, "values": {"filled_shells": {"Ti 3d": {"electrons_per_atom": 2.8, "centre_eV": -2.14, "lower_mark_eV": -4.0, "upper_mark_eV": -0.5}, "W 5d": {"electrons_per_atom": 5.2, "centre_eV": -1.73, "lower_mark_eV": -3.8, "upper_mark_eV": -0.3}, "Ru 4d": {"electrons_per_atom": 7.4, "centre_eV": -2.6, "lower_mark_eV": -4.1, "upper_mark_eV": -1.1}}, "states_at_the_fermi_level_per_eV_per_atom": 0.47, "mean_states_per_eV_per_atom_in_ranges_from_the_fermi_level": {"−1.5 to 0 eV": 0.99, "−0.3 to 0 eV": 0.65, "0 to 0.3 eV": 0.34, "0 to 1.5 eV": 0.54}, "shares_at_the_fermi_level_percent": {"Ti 3d": 35, "Ru 4d": 28, "W 5d": 18, "the rest": 20}, "states_at_the_fermi_level_per_eV_per_atom_of_its_element": {"Ti 3d": 0.33, "W 5d": 1.0, "Ru 4d": 0.31}}, "ground_state": {"method": "r²SCAN", "program": "our DFT code", "energy_above_hull_meV_per_atom": 39, "magnetic_order": "none"}, "notes_on_the_results": {"notes": ["Within 1.5 eV of the Fermi level the density of states, per eV and atom and averaged over about 0.1 eV, is highest (2.04) at the upper end of that range. Within 1.5 eV of the Fermi level it is lowest (0.17) at +0.55 eV."]}, "run_times": {"this_property": ["Our DFT code, r²SCAN single point with density of states (12 atoms, 9×9×9 k-mesh, 16×16×16 k-mesh for the density of states): 76 s on 16 vCPUs (AMD EPYC)."]}}